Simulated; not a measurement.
{"material": "amorphous SiO₂/largely crystalline HfO₂ with an oxide layer of 50% Ag and 50% Mg", "family": "dipole layers between amorphous silica and largely crystalline hafnia", "design": {"dopant": "Mg", "codopant": "Ag", "share": 50}, "added_cations_1e14_per_cm2": {"Ag": 3.63, "Mg": 3.63}, "method": "Learned potentials made this structure. NEP89 quenched the two films, and PET-MAD relaxed them, and then, with every mass set to 25 u, melted the middle of the stack at 5000 K, held it at 3200 K for 4.5 ps, cooled it to 1400 K in 9 ps and then to 100 K, and relaxed it. r²SCAN at 500 eV (PAW, Γ point, dipole correction) then relaxed it for up to 12 steps, towards 0.12 eV/Å. Atoms tagged 0 stayed where the potentials put them, and those tagged 2 moved as one body. The undoped stacks' and crystalline oxides' values were calculated beforehand in the DFT code, with the same PAW files. A threshold shift is the vacuum step of a blank, which is the same stack with a layer of HfO₂, less this stack's.", "check_against_measurements": "This method missed its check: for six elements, differences between mean shifts were 0.32 V off, where 0.25 was allowed and predicting no change gives 0.44. That supports a large change's direction, and not its size. The other quantities are unchecked. No measured shift was compared for Ag.", "limits": "There is no silicon channel, gate metal or fixed charge, and the layer was put at the interface by hand. The potentials have no explicit long-range electrostatics. PET-MAD's energies favour large dipoles more than r²SCAN's do, so it probably exaggerates differences between layers. The slab's free faces can set its gap. The melt's height is fixed by an assumed volume for each oxide, which the added thickness mostly repeats.", "note": "This is one small glass. Its step scatters from glass to glass by 0.6 to 1.2 V, depending on the layer, so only the mean of many is a prediction. A state's shares are as the DFT code divides it among the atoms, and another division would give other shares.", "zero_of_the_shifts": "The blank only adds HfO₂ to HfO₂, which should shift nothing, yet its vacuum step lies 0.26 ± 0.05 V from that of the stack with no layer, for an unknown cause. So the zero of these shifts is unsure by about that much, and those from the blank were mostly more negative than the measured ones.", "threshold_shift_of_all_cells_V": {"mean": -0.776, "standard_error": 0.081, "cells": 123, "mean_from_the_stack_with_no_layer": -0.506}, "r2SCAN": {"vacuum_step_hafnia_less_silica_eV": -1.308, "slab_gap_eV": 3.276, "highest_filled_state_shares": {"O": 0.4, "Si": 0.0, "Hf": 0.03, "Mg": 0.0, "Ag": 0.56}, "lowest_empty_state_shares": {"O": 0.52, "Si": 0.05, "Hf": 0.15, "Mg": 0.03, "Ag": 0.26}, "threshold_shift_V": 0.162, "largest_force_left_eV_per_angstrom": 0.082, "dopants": {"Ag": {"effective_coordination_number": 3.31, "oxygen_bond_angstrom": 2.344, "share_of_its_oxygens_on_Si": 0.53, "share_of_its_oxygens_on_Hf": 0.73}, "Mg": {"effective_coordination_number": 3.98, "oxygen_bond_angstrom": 2.016, "share_of_its_oxygens_on_Si": 0.77, "share_of_its_oxygens_on_Hf": 0.38}}, "Si_O_Si_bridges": 37, "oxygens_on_one_Si": 22, "O_O_bonds": 0}, "structure_from_the_learned_potentials": {"cell_angstrom": [10.5, 10.5, 28.0], "elements": "O O O O O O O O O Si O O Si Si O Si Si Si O O O O O O O Si O O O O O Si O O O O O O O O O O Si Si Si O Si O O O Si O O O Si Si O O Si Si Si O Si O Si Si O O Si O Si Si O Hf O O Hf Hf Hf O O Hf Hf O O O O Hf O O O O Hf Hf Hf Hf Hf O O O O Hf Hf O O O Hf O Hf O O O Hf Hf O O Hf O O Hf O Hf O O O Hf Hf O O O O O O Hf O O O O O O O O O O Mg Mg O O O O O Ag O Ag Ag Mg Mg Ag", "tags": "01101110110101000101001000100111001000011100110111111101000100000100111121112212122111121122111111222112222212221121222222121221111122122212111111111111111111", "positions_angstrom": [[2.528, 2.356, 7.628], [4.001, 9.029, 9.279], [9.473, 0.356, 10.39], [9.384, 2.866, 5.355], [2.039, 2.192, 12.279], [0.291, 7.951, 18.638], [10.136, 1.757, 15.664], [5.701, 1.542, 8.013], [4.764, 2.08, 10.451], [2.418, 8.597, 9.411], [9.777, 0.232, 5.624], [7.444, 2.941, 18.686], [1.121, 2.605, 8.402], [8.712, 1.656, 11.004], [4.651, 5.591, 5.085], [5.046, 5.304, 8.239], [5.757, 1.38, 6.4], [10.15, 9.621, 9.561], [10.267, 6.33, 7.44], [7.475, 2.181, 10.014], [6.161, 8.542, 7.742], [0.676, 4.146, 8.245], [9.882, 8.171, 10.222], [8.3, 8.687, 6.073], [2.06, 7.514, 8.226], [2.782, 2.344, 6.009], [3.71, 9.84, 12.582], [6.246, 7.569, 5.299], [6.214, 5.723, 7.207], [1.299, 9.776, 9.358], [1.331, 2.084, 9.874], [7.289, 4.37, 17.948], [2.756, 3.814, 5.321], [6.211, 10.37, 5.926], [9.882, 2.784, 11.368], [10.495, 1.789, 7.56], [9.468, 9.701, 8.079], [2.093, 6.323, 5.916], [4.251, 1.66, 5.787], [6.466, 8.119, 10.363], [9.369, 9.719, 14.865], [4.341, 7.345, 12.304], [6.706, 8.83, 6.245], [8.045, 3.649, 5.941], [3.064, 8.342, 12.366], [7.649, 8.407, 16.31], [3.29, 5.213, 5.904], [7.761, 6.282, 11.84], [8.079, 1.256, 12.454], [4.793, 6.599, 9.153], [1.036, 2.954, 11.224], [5.653, 4.038, 9.079], [5.568, 1.423, 13.06], [7.079, 1.864, 15.023], [1.117, 7.121, 6.954], [8.23, 8.523, 14.813], [1.428, 1.684, 5.36], [7.371, 4.934, 5.113], [9.78, 4.975, 8.206], [9.876, 0.179, 16.096], [6.162, 5.963, 5.602], [6.855, 2.518, 5.964], [9.676, 9.382, 6.508], [8.59, 4.231, 7.381], [10.389, 1.69, 5.928], [5.387, 8.139, 9.138], [3.717, 4.89, 7.434], [0.492, 8.458, 6.263], [7.019, 2.121, 13.362], [9.358, 5.508, 9.656], [5.925, 2.407, 9.407], [5.906, 2.552, 15.937], [3.351, 9.142, 22.915], [1.424, 9.535, 18.58], [0.753, 10.152, 16.794], [6.34, 4.001, 16.627], [1.602, 2.741, 22.485], [1.603, 7.99, 22.482], [6.274, 7.363, 12.556], [6.854, 6.701, 22.851], [8.705, 4.782, 17.273], [3.352, 5.326, 21.384], [5.103, 7.989, 22.483], [4.665, 3.128, 15.099], [3.143, 5.441, 19.236], [1.468, 4.494, 10.994], [5.092, 9.638, 15.777], [10.356, 0.076, 21.384], [3.39, 2.824, 18.75], [10.195, 4.654, 14.776], [10.35, 3.892, 22.908], [5.101, 9.456, 21.095], [1.518, 3.466, 19.057], [4.728, 6.773, 18.636], [4.667, 5.147, 15.105], [8.702, 5.347, 13.39], [10.189, 3.684, 16.514], [2.919, 7.957, 18.396], [10.353, 6.702, 22.851], [3.354, 1.452, 22.857], [1.603, 4.206, 21.093], [4.712, 1.463, 18.892], [1.211, 6.234, 14.325], [8.605, 9.46, 21.091], [1.605, 1.479, 20.903], [8.606, 6.731, 20.897], [8.602, 2.739, 22.478], [10.353, 9.144, 22.909], [8.688, 1.355, 18.855], [6.85, 3.89, 22.904], [5.099, 1.477, 20.897], [6.854, 1.45, 22.848], [6.465, 9.739, 17.185], [1.504, 6.424, 18.195], [5.102, 6.728, 20.9], [10.451, 5.975, 12.65], [5.101, 2.74, 22.478], [8.602, 4.209, 21.09], [8.608, 1.48, 20.895], [10.352, 5.325, 21.383], [1.605, 6.728, 20.9], [6.853, 0.074, 21.382], [2.915, 5.302, 14.26], [3.353, 3.893, 22.911], [5.58, 1.42, 17.06], [6.852, 5.326, 21.383], [3.353, 0.075, 21.388], [6.568, 5.472, 18.92], [8.565, 0.282, 17.119], [6.088, 6.017, 14.009], [3.335, 0.094, 19.187], [4.514, 6.166, 16.77], [1.605, 9.454, 21.091], [8.604, 7.992, 22.479], [6.991, 8.892, 13.706], [3.352, 6.701, 22.855], [10.353, 1.451, 22.855], [5.1, 4.207, 21.088], [10.346, 0.11, 19.337], [6.853, 9.142, 22.908], [6.798, 0.346, 19.164], [1.271, 6.823, 16.212], [1.44, 4.302, 17.202], [0.286, 5.15, 19.294], [5.294, 10.167, 13.933], [3.871, 1.287, 11.964], [7.506, 3.664, 13.23], [5.842, 8.374, 18.399], [2.03, 7.932, 13.54], [10.324, 2.555, 18.351], [8.795, 7.088, 14.39], [8.567, 7.398, 18.57], [2.253, 7.948, 10.922], [3.619, 4.114, 10.664], [3.26, 8.348, 15.84], [8.267, 7.095, 10.139], [0.451, 6.236, 10.806], [0.972, 1.904, 14.037]]}, "structure_after_r2SCAN": {"cell_angstrom": [10.5, 10.5, 28.0], "elements": "O O O O O O O O O Si O O Si Si O Si Si Si O O O O O O O Si O O O O O Si O O O O O O O O O O Si Si Si O Si O O O Si O O O Si Si O O Si Si Si O Si O Si Si O O Si O Si Si O Hf O O Hf Hf Hf O O Hf Hf O O O O Hf O O O O Hf Hf Hf Hf Hf O O O O Hf Hf O O O Hf O Hf O O O Hf Hf O O Hf O O Hf O Hf O O O Hf Hf O O O O O O Hf O O O O O O O O O O Mg Mg O O O O O Ag O Ag Ag Mg Mg Ag", "tags": "01101110110101000101001000100111001000011100110111111101000100000100111121112212122111121122111111222112222212221121222222121221111122122212111111111111111111", "positions_angstrom": [[2.528, 2.356, 7.628], [3.922, 9.033, 9.284], [9.379, 0.351, 10.405], [9.384, 2.866, 5.355], [1.821, 2.177, 12.327], [-0.4, 7.87, 18.456], [9.579, 1.666, 15.456], [5.701, 1.542, 8.013], [4.597, 2.098, 10.39], [2.339, 8.601, 9.399], [9.777, 0.232, 5.624], [6.758, 2.852, 18.497], [1.121, 2.605, 8.402], [8.571, 1.613, 11.043], [4.651, 5.591, 5.085], [5.046, 5.304, 8.239], [5.757, 1.38, 6.4], [10.072, 9.621, 9.585], [10.267, 6.33, 7.44], [7.341, 2.146, 10.065], [6.161, 8.542, 7.742], [0.676, 4.146, 8.245], [9.763, 8.178, 10.233], [8.3, 8.687, 6.073], [2.06, 7.514, 8.226], [2.782, 2.344, 6.009], [3.294, 9.828, 12.464], [6.246, 7.569, 5.299], [6.214, 5.723, 7.207], [1.228, 9.787, 9.386], [1.261, 2.121, 9.896], [6.6, 4.278, 17.764], [2.756, 3.814, 5.321], [6.211, 10.37, 5.926], [9.726, 2.765, 11.388], [10.495, 1.789, 7.56], [9.468, 9.701, 8.079], [2.093, 6.323, 5.916], [4.251, 1.66, 5.787], [6.345, 8.176, 10.382], [8.869, 9.591, 14.742], [4.05, 7.37, 12.293], [6.706, 8.83, 6.245], [8.045, 3.649, 5.941], [2.73, 8.304, 12.313], [7.115, 8.293, 16.189], [3.29, 5.213, 5.904], [7.393, 6.098, 11.658], [7.914, 1.174, 12.476], [4.776, 6.611, 9.132], [0.88, 2.967, 11.25], [5.617, 4.042, 9.094], [5.333, 1.25, 12.907], [6.642, 1.853, 14.961], [1.117, 7.121, 6.954], [7.743, 8.398, 14.707], [1.428, 1.684, 5.36], [7.371, 4.934, 5.113], [9.78, 4.975, 8.206], [9.298, 0.113, 15.942], [6.162, 5.963, 5.602], [6.855, 2.518, 5.964], [9.676, 9.382, 6.508], [8.59, 4.231, 7.381], [10.389, 1.69, 5.928], [5.327, 8.169, 9.122], [3.717, 4.89, 7.434], [0.492, 8.458, 6.263], [6.731, 1.997, 13.28], [9.315, 5.515, 9.636], [5.827, 2.404, 9.415], [5.318, 2.432, 15.733], [2.619, 9.055, 22.725], [0.746, 9.443, 18.45], [0.164, 10.112, 16.668], [5.601, 3.905, 16.478], [0.87, 2.655, 22.294], [0.871, 7.904, 22.292], [5.976, 7.231, 12.455], [6.122, 6.614, 22.661], [7.99, 4.657, 17.016], [2.62, 5.24, 21.194], [4.371, 7.903, 22.293], [4.166, 2.994, 14.773], [2.421, 5.316, 19.052], [1.327, 4.509, 11.052], [4.586, 9.54, 15.578], [9.624, -0.01, 21.194], [2.686, 2.69, 18.546], [9.778, 4.569, 14.626], [9.618, 3.805, 22.718], [4.369, 9.37, 20.905], [0.834, 3.38, 18.876], [4.029, 6.694, 18.453], [4.231, 5.032, 14.953], [8.344, 5.22, 13.21], [9.522, 3.574, 16.325], [2.246, 7.852, 18.268], [9.621, 6.616, 22.661], [2.622, 1.365, 22.667], [0.871, 4.119, 20.903], [4.022, 1.349, 18.68], [0.793, 6.149, 14.199], [7.873, 9.374, 20.901], [0.873, 1.392, 20.713], [7.874, 6.645, 20.707], [7.87, 2.653, 22.287], [9.621, 9.057, 22.718], [8.006, 1.274, 18.671], [6.118, 3.804, 22.714], [4.367, 1.391, 20.707], [6.122, 1.364, 22.658], [5.885, 9.622, 17.026], [0.801, 6.336, 18.04], [4.37, 6.642, 20.709], [10.074, 5.968, 12.524], [4.369, 2.654, 22.288], [7.87, 4.122, 20.9], [7.876, 1.394, 20.705], [9.62, 5.239, 21.192], [0.873, 6.641, 20.709], [6.121, -0.013, 21.192], [2.478, 5.21, 14.12], [2.621, 3.806, 22.72], [4.913, 1.32, 16.847], [6.12, 5.239, 21.192], [2.621, -0.012, 21.198], [5.889, 5.369, 18.752], [7.956, 0.222, 16.922], [5.672, 5.851, 13.863], [2.634, -0.008, 19.007], [3.94, 6.099, 16.587], [0.873, 9.368, 20.901], [7.872, 7.906, 22.289], [6.552, 8.806, 13.593], [2.62, 6.614, 22.664], [9.621, 1.364, 22.664], [4.368, 4.12, 20.898], [9.63, 0.017, 19.158], [6.121, 9.055, 22.718], [6.11, 0.251, 18.966], [0.724, 6.774, 16.063], [0.745, 4.219, 17.042], [-0.447, 5.058, 19.11], [4.896, 10.026, 13.744], [3.607, 1.273, 11.862], [7.163, 3.544, 13.086], [5.182, 8.261, 18.205], [1.649, 7.858, 13.422], [9.638, 2.466, 18.161], [8.255, 6.962, 14.226], [7.857, 7.311, 18.404], [2.049, 7.855, 10.84], [3.465, 4.096, 10.646], [2.718, 8.31, 15.723], [8.156, 7.07, 10.149], [0.35, 6.282, 10.781], [0.642, 1.819, 14.014]]}, "run_times": ["melt and quench of 2 cells with the learned potential PET-MAD, 64 runs (158 atoms): 2,712 to 5,168 s each on 4 vCPUs (AMD EPYC, Intel Xeon).", "r²SCAN relaxation, 124 runs (158 atoms): 103 to 993 s each on 16 vCPUs (AMD EPYC, Intel Xeon).", "HSE06 single point, 3 runs (158 atoms): 887 to 1,082 s each on 16 vCPUs (Intel Xeon)."]}